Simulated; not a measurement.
{"formula": "Mg4Au5Bi", "space_group": "P4/mmm", "property": "Mössbauer parameters", "of": {"nucleus": "197Au"}, "method": {"name": "r²SCAN", "program": "dft", "known_error": "Those of linear gold(I) were 11 to 38% too small, and those of square-planar gold(III) up to 1.9 mm/s off, most of all where the measured one is near zero."}, "notes": ["Spin–orbit coupling is left out, which can move the gradients at and beside Au and Bi. In our tests it moved some heavy elements' by next to nothing, and Bi's in Bi₂Se₃ by over half.", "The line was fitted to shifts from −1.47 to +2.45 mm/s, so one outside that range may be further off."], "caution": "Some of these results are doubtful; see the notes after them.", "values": {"sites": {"Au1": {"isomer_shift_mm_per_s": null, "quadrupole_splitting_mm_per_s": 0.19, "Vzz_1e21_V_per_m2": 1.76, "asymmetry": 0, "Vzz_axis": "along c"}, "Au2": {"isomer_shift_mm_per_s": null, "quadrupole_splitting_mm_per_s": -0.21, "Vzz_1e21_V_per_m2": -1.94, "asymmetry": 0, "Vzz_axis": "along c (towards a neighbouring Au)"}, "Au3": {"isomer_shift_mm_per_s": null, "quadrupole_splitting_mm_per_s": -0.47, "Vzz_1e21_V_per_m2": -4.4, "asymmetry": 0, "Vzz_axis": "along c"}}}, "structure": {"cell": {"a": 3.3, "c": 17.329}, "sites": [["Mg", "2g", 0, 0, 0.0941], ["Mg", "2g", 0, 0, 0.282], ["Au", "1c", 0.5, 0.5, 0], ["Au", "2h", 0.5, 0.5, 0.1882], ["Au", "2h", 0.5, 0.5, 0.3686], ["Bi", "1b", 0, 0, 0.5]], "relaxed_in": "r²SCAN", "starting_structure": "a calculated one from the Alexandria database"}, "ground_state": {"method": "r²SCAN", "program": "dft", "energy_above_hull_meV_per_atom": 49, "magnetic_order": "none"}, "notes_on_the_results": {"notes": ["The parameters are for atoms at rest. Velocities are for the γ ray of 77.3 keV. The splitting has the sign of eQVzz, for the ground level's tabulated quadrupole moment Q of +547 mb (Stone, IAEA, INDC(NDS)-0833, 2021). A site's number counts its element's sites in the structure's order.", "At Au1 the isomer shift comes out as +4.44 mm/s.", "At Au1, a coarser mesh of k-points changes the quadrupole splitting by 0.03 mm/s.", "At Au2 the isomer shift comes out as +4.24 mm/s.", "At Au2, a coarser mesh of k-points changes the quadrupole splitting by 0.02 mm/s.", "At Au3 the isomer shift comes out as +3.88 mm/s.", "At Au3, a coarser mesh of k-points changes the quadrupole splitting by 0.05 mm/s.", "By Löwdin's projections in the DFT code, Au1's d orbitals hold 9.84 electrons, and dxy + dx²−y² − (dxz + dyz)/2 − dz² is 0.00, with z along the axis of Vzz; Au2's d orbitals hold 9.83 electrons, and dxy + dx²−y² − (dxz + dyz)/2 − dz² is 0.00, with z along the axis of Vzz; Au3's d orbitals hold 9.80 electrons, and dxy + dx²−y² − (dxz + dyz)/2 − dz² is +0.02, with z along the axis of Vzz. These counts move charge from anions to cations, so they compare only between sites with like neighbours, and to about 0.03 electron. A positive imbalance makes Vzz more positive, but uneven p orbitals, which aren't counted, often outweigh it.", "The isomer shift is against a source in Pt, from the density at the nucleus by a straight line that is fitted to the measured shifts of 12 sites. It misses those by nearly a fifth of their range, so the shift isn't given as a value."]}, "run_times": {"this_property": ["r²SCAN single point with electric field gradients (10 atoms, 2,166 k-points): 2.0 min on 4 vCPUs (Intel Xeon).", "r²SCAN single point with electric field gradients on a coarser k-mesh as a check (10 atoms, 1,024 k-points): 35 s on 4 vCPUs (Intel Xeon).", "r²SCAN single point (10 atoms, 484 k-points): 35 s on 4 vCPUs (Intel Xeon).", "Together these used 13 vCPU-minutes."]}}